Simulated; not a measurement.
{"formula": "Li2CuRhO4", "space_group": "P2/m", "property": "relaxed structure and formation energy", "method": {"name": "r²SCAN", "program": "dft", "known_error": "On oxides and halides in our tests, it missed measured formation enthalpies by 0.07 eV per atom and volumes by 1% on average. Its competing phases and elements may have used any of our builds. Put on one zero, their energies agreed within 0.13 meV per atom in nine of ten, but about one magnetic run in fifty ended in another state."}, "notes": ["A learned potential took the relaxation's first steps, and DFT finished it. No distortion of lower symmetry was looked for, except any that an order of spins or orbitals brings, so the crystal may be unstable against one.", "The hull is built from a list of measured and predicted phases of these elements, in the same method. Most of those were relaxed by a learned potential and then loosely by DFT, which in a few left the potential's cell as it was.", "In our tests the cohesive energies of 22 transition metals missed by 0.4 eV per atom on average, and a compound carries its elements' errors in proportion.", "The states at the Fermi level are averaged over about 0.1 eV.", "A label such as Li1 counts that element's sites, in the structure's order.", "The formation energy is relative to bcc Li, fcc Cu, fcc Rh and O₂ molecules.", "Our list of phases has no other structure of this formula, so none was compared.", "r²SCAN binds monovalent Cu in oxides too weakly against divalent Cu and the metal, by about 0.1 eV for each Cu atom in our test against measurement. So it makes Cu₂O unstable against CuO and Cu, though the real one is stable.", "Without a U, r²SCAN can turn an insulating oxide or halide with moments into a metal.", "The calculation leaves out spin–orbit coupling, which is strong on Rh, and can change or remove the moments, and with them the order and any gap.", "r²SCAN can give a metal moments that are too large, or that the real one lacks, and can choose the wrong order."], "caution": "Some of these results are doubtful; see the notes after them.", "structure": {"cell": {"a": 5.323, "b": 2.809, "c": 5.581, "beta": 116.88}, "sites": [["Li", "1a", 0, 0, 0], ["Li", "1f", 0, 0.5, 0.5], ["Cu", "1e", 0.5, 0.5, 0], ["Rh", "1g", 0.5, 0, 0.5], ["O", "2m", 0.3169, 0, 0.7471], ["O", "2n", 0.2201, 0.5, 0.2753]], "relaxed_in": "r²SCAN", "before_relaxation": {"source": "a calculated one from the Alexandria database", "space_group": "P2/m", "cell": {"a": 5.395, "b": 2.859, "c": 5.727, "beta": 117.64}, "sites": [["Li", "1a", 0, 0, 0], ["Li", "1f", 0, 0.5, 0.5], ["Cu", "1e", 0.5, 0.5, 0], ["Rh", "1g", 0.5, 0, 0.5], ["O", "2m", 0.3267, 0, 0.7483], ["O", "2n", 0.2143, 0.5, 0.2781]]}}, "values": {"formation_energy_eV_per_atom": -1.36, "energy_above_hull_meV_per_atom": 22, "cohesive_energy_eV_per_atom": 4.34, "band_gap_eV": 0.0, "states_at_fermi_level_per_eV_per_atom": 0.39, "unenhanced_sommerfeld_coefficient_mJ_per_K2_per_mol_of_atoms": 0.93, "density_g_per_cm3": 5.45, "volume_Å3_per_atom": 9.31, "magnetic_order": "ferrimagnetic", "kind_of_order_is_decided_in_this_method": false, "net_moment_μB_per_formula_unit": 0.0, "dimensions_of_bonding": 3, "is_polar": false, "nearest_neighbours_Å": {"Cu–O": 1.92, "Li–O": 2.02, "Rh–O": 2.02}, "neighbours": {"Li1": "6 O (4 at 2.02 and 2 at 2.64 Å) [LiO₆ octahedron, uneven bonds, angles 83 to 97°]", "Li2": "6 O (2 at 2.07 and 4 at 2.15 Å) [LiO₆ octahedron, angles 82 to 98°]", "Cu": "6 O (4 at 1.92 and 2 at 2.58 Å) [CuO₄ square, angles 86 to 94°]", "Rh": "6 O at 2.02 Å [RhO₆ octahedron]", "O1": "2 Cu at 1.92 Å, 1 Rh at 2.02 Å and 3 Li (2 at 2.15 and 1 at 2.64 Å)", "O2": "2 Rh at 2.02 Å, 3 Li (2 at 2.02 and 1 at 2.07 Å) and 1 Cu at 2.58 Å"}, "shortest_distances_of_other_pairs_Å": {"Li–Li": 2.81, "Cu–Cu": 2.81, "Rh–Rh": 2.81, "Li–Cu": 2.86, "Li–Rh": 2.86, "Cu–Rh": 3.12}, "lowest_mixture_of_other_formulas": [{"formula": "Li2RhO3", "space_group": "C2/m", "share_of_atoms": 0.75, "formation_energy_eV_per_atom": -1.586, "structure_is_from": "the Materials Project"}, {"formula": "CuO", "space_group": "C2/c", "share_of_atoms": 0.25, "formation_energy_eV_per_atom": -0.771, "structure_is_from": "the Materials Project"}], "energy_above_that_mixture_meV_per_atom": 22}, "notes_on_the_results": {"notes": ["Through its 6 O, Li1 shares edges with 6 Li, 4 Cu and 2 Rh, and corners with 6 Rh. Through its 6 O, Li2 shares edges with 6 Li, 2 Cu and 4 Rh, and corners with 6 Cu. Through its 6 O, Cu shares edges with 6 Li, 2 Cu and 4 Rh, and corners with 6 Li. Through its 6 O, Rh shares edges with 6 Li, 4 Cu and 2 Rh, and corners with 6 Li.", "The magnetic order is undecided, since the lowest states are too close to rank with confidence."]}, "run_times": {"relaxation_and_ground_state": ["The learned potential PET-MAD, first guess at the structure, which DFT may not use (8 atoms): 16 s on 4 vCPUs (Intel Xeon).", "r²SCAN single point, 4 runs (8 atoms): from 10 s (360 k-points, light settings) to 28 s (432 k-points, spin-polarised, light settings) on 4 vCPUs (Intel Xeon), summing to 73 s.", "r²SCAN single point, 16 runs (spin-polarised): from 8 s (16 atoms, 180 k-points, light settings) to 2.6 min (32 atoms, 288 k-points) on 16 vCPUs, summing to 8.2 min.", "r²SCAN relaxation, 3 runs (spin-polarised): from 28 s (8 atoms, 1,152 k-points, 5 steps) to 47 s (16 atoms, 576 k-points, 6 steps) on 16 vCPUs (Intel Xeon), summing to 1.8 min.", "r²SCAN single point, 3 runs (8 atoms, spin-polarised, light settings): from 20 s (360 k-points) to 35 s (384 k-points) on 4 vCPUs, summing to 77 s.", "r²SCAN relaxation (32 atoms, 144 k-points, spin-polarised, 12 steps): 14 min on 16 vCPUs (AMD EPYC).", "r²SCAN single point with band energies, 3 runs (8 atoms, 1,152 k-points, spin-polarised): from 18 s (bands at 43 k-points) to 41 s (bands at 826 k-points) on 16 vCPUs (Intel Xeon), summing to 81 s.", "Together these used 6.9 vCPU-hours."]}}